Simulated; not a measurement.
{"formula": "Mg3As2", "space_group": "P4_2/nmc", "property": "refractive index and optical absorption", "method": {"name": "r²SCAN by independent particles, moved to HSE06's gap, without excitons, local fields, phonons or spin–orbit coupling", "program": "dft", "known_error": "In our tests on 54 crystals with direct gaps over 1.2 eV, it missed the refractive index measured below the gap by 3% on average, while Abbe numbers were about a quarter too high, and absorption near the edge was often only half the measured."}, "notes": ["The onsets share the error of HSE06's gap. In our tests on 150 semiconductors to which it gave 1 to 4 eV, HSE06 missed the measured gap by 0.3 eV on average, and was up to about 1 eV too narrow in ionic ones.", "The remaining notes are on the crystal's structure and ground state.", "The gap in r²SCAN is typically 20 to 30% too narrow, by our tests."], "caution": "Some of these results are doubtful; see the notes after them.", "values": {"refractive_index_at_long_wavelengths": 2.69, "electronic_permittivity": 7.24, "refractive_index_at_589_nm": 3.02, "refractive_index_at_589_nm_by_polarisation": {"across c": 3.03, "along c": 3.01}, "birefringence_at_long_wavelengths": 0.011, "birefringence_at_589_nm": 0.023, "abbe_number": null, "onset_of_direct_absorption_at_1_per_μm_eV": 2.25, "onset_above_band_gap_eV": 0.34, "onset_of_direct_absorption_at_10_per_μm_eV": 3.21, "direct_absorption_at_589_nm_per_μm": 0.3, "efficiency_of_an_ideal_solar_cell_0.5_μm_thick_by_direct_absorption_percent": 15.8}, "structure": {"origin_choice": 2, "cell": {"a": 8.728, "c": 12.445}, "sites": [["Mg", "8g", 0.25, 0.0275, 0.1219], ["Mg", "8g", 0.25, 0.5065, 0.381], ["Mg", "8g", 0.25, 0.5238, 0.8595], ["As", "4c", 0.75, 0.25, 0.5022], ["As", "4d", 0.25, 0.25, 0.481], ["As", "8f", 0.0066, 0.9934, 0.25]], "relaxed_in": "r²SCAN", "starting_structure": "a guess, made by putting other elements into another crystal's structure, and relaxing or resizing it with learned potentials"}, "ground_state": {"method": "r²SCAN", "program": "dft", "energy_above_hull_meV_per_atom": 18, "magnetic_order": "none"}, "notes_on_the_results": {"notes": ["Every transition is moved up by 0.20 eV, which makes the least direct gap 1.91 eV, as in HSE06. That is also its band gap.", "The transition across r²SCAN's least direct gap, at Γ, is weak: its Kane energy 2|p|²/m is 0.35 eV, as a mean over polarisations (0.53 across c and 0.00 along c). That is summed over the 2 transitions within about 0.03 eV of the lowest. The first transition at that point whose mean Kane energy is 1 eV or more lies 0.15 eV higher.", "Direct absorption that is under 1 per μm, but can still matter in a thick piece, begins at the least direct gap of 1.91 eV.", "The polarisations' onsets lie close together: their spread, from where one reaches 1 per μm to where all do, is 0.06 eV.", "Up to 9 eV, the mean ε₂, smoothed by 0.1 eV, has a peak of 18 at 4.6 eV.", "Light of 589 nm lies above the direct gap, so the index there is the real part of a complex one, which we haven't tested and which can change fast with the wavelength. The mean index rises by 0.2666 from 656 to 486 nm, for an Abbe number of 7.6, which doesn't count, since the crystal absorbs at or near those wavelengths.", "Sunlight (AM1.5G) offers 16.6 mA/cm² above the band gap of 1.91 eV, of which a film 500 nm thick on a mirror, with no reflection at its front, absorbs 10.7. With only the radiative loss of a perfect absorber with that gap, a film's efficiency would be 15.8%.", "Spin–orbit coupling, which is left out, narrows the band gap by 0.09 eV, and may move the onsets by as much.", "The remaining notes are on the crystal's structure and ground state.", "The crystal lies 18 meV per atom above another structure of this formula, a measured one (COD 1011347) in space group Ia-3."]}, "run_times": {"this_property": ["HSE06 single point with band energies (40 atoms, 8 k-points, bands at 3 k-points): 72 s on 32 vCPUs (Intel Xeon).", "r²SCAN single point with independent-particle optics (40 atoms, 36 k-points, 18-point k-mesh for the optics, 414 bands, k·p interpolation between the k-points): 2.8 min on 16 vCPUs (Intel Xeon).", "r²SCAN single point with independent-particle optics (40 atoms, 36 k-points, 1 k-point for the optics, 68 empty bands): 85 s on 16 vCPUs (Intel Xeon).", "Together these used 1.8 vCPU-hours."]}}